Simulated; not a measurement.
{"formula": "Yb2SiO4(CO3)", "space_group": "P-1", "property": "Bader charges", "method": {"name": "r²SCAN, with Bader's analysis of the density", "program": "our DFT code", "known_error": "In our tests on over 100 crystals, our DFT code's and VASP's mean charges of an element differed by 0.01 e in the median, and by about 0.3 e at most, in perchlorates, where our DFT code's match a calculation with all the electrons."}, "notes": ["Sites are numbered by element in the order of the structure's list, and are given only where an element's atoms differ by 0.05 e or more.", "A Bader charge is not an oxidation state: in a salt it's usually smaller, and in an alloy it also counts how the atoms share the space.", "Our own script averages the atoms' charges, and gives any maximum of the density on a bond between two like atoms of a non-metal or metalloid to those atoms.", "The values leave out spin–orbit coupling.", "The remaining notes are on the crystal's structure and ground state.", "r²SCAN binds trivalent Yb too weakly, by about 0.6 eV for each Yb atom beyond its usual error, and divalent YbCl₂ by 0.4, in our tests against measurement. It also puts Yb's filled 4f levels too high, which narrows the gap of a compound of divalent Yb or closes it.", "Beside the open 4f shell of trivalent Ce, Eu or Yb, the gap in r²SCAN usually opens at the 4f levels, and was 4 to 8 times too narrow in our tests on five oxides.", "r²SCAN can choose the wrong magnetic order, or give one to a crystal that really has none."], "values": {"mean_charges_e": {"Yb": 2.25, "Si": 3.31, "C": 2.41, "O": -1.46}, "charges_of_unlike_sites_e": {"O1": -1.56, "O2": -1.32, "O3": -1.56, "O4": -1.32, "O5": -1.57, "O6": -1.57, "O7": -1.32}, "mean_basin_volumes_Å3": {"Yb": 12.0, "Si": 2.8, "C": 2.7, "O": 13.2}}, "structure": {"cell": {"a": 6.397, "b": 6.532, "c": 6.57, "alpha": 95.3, "beta": 116.23, "gamma": 93.2}, "sites": [["Yb", "2i", 0.2483, 0.0833, 0.3009], ["Yb", "2i", 0.2451, 0.3317, 0.8153], ["Si", "2i", 0.2351, 0.8417, 0.7564], ["C", "2i", 0.305, 0.5873, 0.2665], ["O", "2i", 0.0256, 0.2438, 0.4434], ["O", "2i", 0.1553, 0.7141, 0.2505], ["O", "2i", 0.1684, 0.0173, 0.9114], ["O", "2i", 0.233, 0.3991, 0.166], ["O", "2i", 0.3682, 0.6644, 0.9049], ["O", "2i", 0.3915, 0.9642, 0.6578], ["O", "2i", 0.4757, 0.3536, 0.6241]], "relaxed_in": "r²SCAN", "starting_structure": "a guess, made by putting other elements into another crystal's structure, and relaxing or resizing it with learned potentials"}, "ground_state": {"method": "r²SCAN", "program": "our DFT code", "energy_above_hull_meV_per_atom": 0, "magnetic_order": "antiferromagnetic"}, "run_times": {"this_property": ["Our DFT code, r²SCAN single point with Bader charges (44 atoms, 108 k-points, spin-polarised): 18 min on 16 vCPUs (Intel Xeon)."]}}